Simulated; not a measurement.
{"material": "amorphous In₇₉Zn₁₁Al₁₀ oxide", "nominal_atomic_percent": {"Al": 4.09, "In": 32.31, "O": 59.1, "Zn": 4.5}, "how_its_cells_were_made": "The learned potential PET-MAD-S 1.6 cooled 6 melts of about 99 atoms (starting temperature 3100 to 3600 K) at 69 to 230 K/ps, with its pressure corrected to DFT's, to 45% of their starting temperature, and then to 300 K in a few ps. VASP, in r²SCAN+rVV10 without spin, then relaxed each glass's atoms and volume at 0 K. Springs kept the hot anions from pairing. So fast a quench leaves more disorder than a real glass has, and the composition may really crystallise or unmix.", "cells": 6, "density": {"method": "The volume that VASP's r²SCAN+rVV10 gave after the learned potential's quench.", "known_error": "It was 4% from the measured density (root mean square) in 45 oxide glasses and dense films.", "g_per_cm3": 6.51}, "thermal_conductivity": {"method": "Calculated by the harmonic theory of Allen and Feldman, in r²SCAN+rVV10 without spin, by our plane-wave PAW DFT code. That relaxed each cell's atoms again at its volume, to 0.003 eV/Å, and found its force constants by perturbation theory, at 500 eV and Γ. They were interpolated to 4×4×4 wavevectors, with the long-ranged forces of the Born charges. A mode's diffusivity sums its couplings to the others by the heat flux, and we gave that sum's delta function a Gaussian's standard deviation of 1 to 1.1 meV, which is four spacings of the lower half of the modes. The modes have Bose–Einstein statistics, and the structure is frozen at every temperature. Anharmonicity, the long free paths of sound waves, any electrons' heat and a film's interfaces are left out.", "known_error": "It usually reads low, and it failed its check on films. For about 55 bulk oxide glasses at room temperature, it gave a median 0.8 of the measured value, and 0.65 to 1.1 for eight in ten. About a quarter of those were measured as diffusivities, which we multiplied by our own heat capacities. For 19 oxide and nitride films the median was 0.8 too, but that range was 0.5 to 1.6, and it predicted the changes between one laboratory's films no better than assuming none. In–Zn and In–Ga–Zn oxides read 0.45 to 0.75, and no oxide of Hf or Zr could be checked. Other temperatures are nearly unchecked, and the cold values can be much lower still, as Si₃N₄'s was at 100 K.", "numerical_tests": "In tests on three to fourteen oxide cells each, other k-points, a higher cutoff or HSE06 moved the value at 300 K by under 2%. Twice the atoms moved Al₂O₃'s by 2%, and SiO₂'s by −1 ± 8%. VASP's force constants, with our own sum, agreed within 3% in two cells.", "cautions": ["Some of these results are doubtful; see the notes after them."], "at_300_k_w_per_m_k": 0.773, "its_standard_error_over_the_cells": 0.01, "by_cell_at_300_k_w_per_m_k": {"1": 0.775, "2": 0.791, "3": 0.825, "4": 0.75, "5": 0.757, "6": 0.739}, "thermal_diffusivity_at_300_k_mm2_per_s": 0.307, "by_temperature_w_per_m_k": {"100 K": 0.437, "150 K": 0.572, "200 K": 0.666, "250 K": 0.729, "300 K": 0.773, "400 K": 0.825, "500 K": 0.853, "600 K": 0.869}, "notes_on_the_results": {"cautions": ["In cells 2 and 6, some interpolated modes away from Γ are imaginary, and are left out.", "In cell 2, halving or doubling the Gaussian changes the value at 100 K by 12%."]}}, "minimum_thermal_conductivity": {"method": "Cahill and Pohl's formula, for comparison, with the speeds of sound from Voigt's averages of VASP's r²SCAN+rVV10 elastic constants. For those a learned potential proposed how the ions follow a strain.", "known_error": "For about 75 oxides and nitrides, the value at 300 K was a median 1.0 times the measured one, and 0.7 to 1.6 for eight in ten. Such cells' Young's moduli average about a fifth under the measured ones, so the speeds are probably a tenth low.", "longitudinal_and_transverse_speeds_km_per_s": [5.0, 2.48], "at_300_k_w_per_m_k": 0.91, "at_high_temperature_w_per_m_k": 1.0}, "thermodynamics": {"method": "Our harmonic sums over the same r²SCAN+rVV10 modes of our DFT code, at constant volume.", "known_error": "They weren't checked against measurements. They leave out anharmonicity, expansion, the glass transition and the configurational entropy.", "heat_capacity_j_per_g_k": {"100 K": 0.173, "150 K": 0.252, "200 K": 0.312, "250 K": 0.355, "300 K": 0.387, "400 K": 0.425, "500 K": 0.447, "600 K": 0.46}, "vibrational_entropy_at_300_k_j_per_k_and_mole_of_atoms": 21.9, "zero_point_energy_mev_per_atom": 62.3}, "vibrations": {"method": "Our sums over the same harmonic r²SCAN+rVV10 modes and Allen–Feldman diffusivities of our DFT code, with the cells pooled. A participation ratio is 1 where all atoms share a mode's energy equally.", "known_error": "They weren't checked against measurements. In four cells of various glasses, VASP's wavenumbers agreed within about 5 cm⁻¹ (root mean square). So small a cell describes the lowest band poorly, and overstates a localised mode's participation ratio.", "columns": ["per cent of the modes", "their mean diffusivity in mm²/s", "per cent of the conductivity at 300 K", "their mean participation ratio at Γ", "per cent of the infrared intensity at Γ, by the Born charges of every cell"], "by_wavenumber_per_cm": {"0 to 50": [1.9, 0.876, 6.8, 0.15, 0.3], "50 to 100": [9.5, 0.454, 17.8, 0.26, 1.3], "100 to 150": [12.4, 0.399, 19.9, 0.31, 2.7], "150 to 200": [9.7, 0.361, 13.8, 0.35, 4.3], "200 to 250": [7.9, 0.245, 7.3, 0.35, 6.4], "250 to 300": [6.6, 0.195, 4.6, 0.32, 8.5], "300 to 350": [6.9, 0.22, 5.1, 0.3, 10.0], "350 to 400": [7.3, 0.245, 5.7, 0.29, 13.4], "400 to 450": [6.9, 0.262, 5.4, 0.29, 16.7], "450 to 500": [6.7, 0.26, 4.8, 0.29, 11.8], "500 to 550": [6.5, 0.236, 3.9, 0.27, 7.0], "550 to 600": [6.2, 0.199, 2.8, 0.22, 5.2], "600 to 650": [4.7, 0.138, 1.3, 0.15, 3.6], "650 to 700": [3.1, 0.074, 0.4, 0.08, 2.9], "700 to 750": [1.8, 0.051, 0.2, 0.05, 2.3], "750 to 800": [1.2, 0.061, 0.1, 0.05, 2.4], "800 to 850": [0.3, 0.015, 0.0, 0.02, 0.7], "850 to 900": [0.2, 0.019, 0.0, 0.02, 0.6]}}, "dielectric_response": {"method": "Perturbation theory in r²SCAN+rVV10 by our DFT code, on a shifted 2×2×2 mesh, with the ions' part from the harmonic modes at Γ. One soft mode can dominate that part in a cell, so these are medians over every cell.", "known_error": "These weren't themselves checked against measurements. In 356 oxide cells both constants were a median 2% above those of a method in VASP, whose static constant erred by about 25% against measured oxides. That one was 1.6 to 1.8 times too high for five of nine films with much La or Zr, and only 0.4 to 0.6 of the four highest measured constants, those of Nb₂O₅, SrTa₂O₆, LaLuO₃ and a bismuth borate.", "electronic_dielectric_constant": 4.37, "static_dielectric_constant": 16.7, "mean_born_charges_e": {"Al": 2.85, "In": 3.24, "O": -2.13, "Zn": 2.12}}, "notes_on_the_results": {"remarks": ["1 of the 6 melts showed Bragg peaks at first, and ended amorphous only when cooled again, faster."]}, "run_times": ["r²SCAN+rVV10 relaxation, perturbation theory with a field and Allen–Feldman sums in our DFT code, 6 runs (98 to 100 atoms): 594 to 723 s each on 16 vCPUs (AMD EPYC)."]}